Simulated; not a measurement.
{"series": "XPS shifts: oxygen vacancies in amorphous In–Zn oxide (In:Zn = 5:1)", "what_changes": "the site", "about": "These values are gathered from the members' own records, and the series may have further members that aren't given here. A pair of members is compared in the methods that have both. The methods disagree on it if two put it in opposite orders, each by more than any stated margin, and it's otherwise too close to tell if one is within that margin. Signs are counted likewise. A percentage is null where the mean size is within the margin. Agreement between methods doesn't show that they're right.", "quantities": [{"quantity": "the change from the perfect film in the mean initial-state shift of the O within 4 Å of the defect at charge 0, in eV", "methods_and_checks": ["Plane-wave PAW DFT in VASP 6.6.1, with the potentials In_d, Ga_d_GW, Zn, O and H, at 450 eV, in a periodic amorphous cell of about 72 metal atoms, made self-consistent at the one k-point (¼, ¼, ¼). Each run begins with a rough one in PBEsol, which in a charged cell gives a BRMIX warning, as it starts from neutral atoms. Every run is a single point at a structure that r²SCAN relaxed in our DFT code, in a cell that a learned potential had quenched. A defect's structure is a minimum from a search about one site. It needn't be the lowest there, nor its charge the stable one. The cell has one defect for about 100 O, and a uniform background cancels any charge. Its O are matched to the perfect film's by the least movement, which also names any vacant site, and a distance from the defect is from the nearest of that site and its H. r²SCAN and LAK are meta-GGAs, and HSE06 is a screened hybrid. A shift is a core electron's binding energy, as XPS sees it, less its element's mean in the perfect cell. An initial-state shift has no hole, and is that of the depth of r²SCAN's 1s level, for the metals too. A shift with the hole comes from the cost in total energy of taking an electron from one atom's O 1s, In 3d, Ga 2p or Zn 2p shell and out of the cell, while the valence electrons relax, without spin, and the atoms and the other core electrons are held. That cost less the 1s level's depth is set against its mean over eight O, or two atoms of that metal, drawn at random from the perfect cell, and the difference is added to the initial-state shift. A defect's cell is aligned with the perfect one on the levels of the half of the atoms that lie furthest from the defect. The atoms described are any hydroxyl's O, the nearest metal to any H on metal and, where electrons are trapped, the nearby metal or pair of metals whose spheres gain most s electrons in r²SCAN. Beside an H, those must also match the metals that hold the electrons in our DFT code. If that leaves no O or no metal, the most changed one is added, which is that within 4 Å whose 1s level the defect moves most, up or down. In, Ga and Zn count as bonded to O within 2.65, 2.35 and 2.5 Å, and to H within 2.45, 2.2 and 2.25, and H to O within 1.3. An initial-state shift can have the wrong sign beside a defect: in our first 450 or so defects, r²SCAN's hole added 0.4 to 1.0 eV at a hydroxyl, and took 0.3 to 1.0 eV from a metal with trapped electrons, 0.2 ± 0.1 from a hydride's metal and 0.1 ± 0.2 from an O beside a vacancy. Beside a charged defect that was alone, with no free carriers, the shifts would be roughly 0.2 eV higher for each positive charge and lower for each negative one, which can be 100% of them, and that isn't added. The few drawn atoms leave the zero of the shifts with a hole unsure by about 0.04 eV, or 8% of a shift of 0.5 eV. In five defects' cells, a cutoff of 600 eV or four k-points moved r²SCAN's shifts by at most 0.01 eV, or 2% of their mean size. Between gases, such shifts were within about 5% of those of PySCF with all electrons, though each metal had only two or three gases. No larger cell was tried, and no second code has repeated a film. Against hydroxyls' measured O 1s shifts in eight crystalline hydroxides and oxyhydroxides, r²SCAN's were 14% (0.16 eV) off on average, mostly too small, which passes our bar of 25%. LAK's and HSE06's were 12% off. In amorphous InGaZnO₄, ZnGa₂O₄ and ZnAl₂O₄, seven separations of O 1s from a metal's line, less the same in that metal's own oxide, were 92% (0.23 eV) off in r²SCAN, which misses that bar, though the sources themselves scatter by 0.1 to 0.3 eV. The shifts of metal–metal bonds in GaSe and InSe had the right sign and were 33% too small, but are too few for a test. No shift at a vacancy or a hydride was checked."], "members": [{"member": "cell 1, site 108", "note": "Its form relaxes to another structure in HSE06.", "r²SCAN": 0.0}, {"member": "cell 1, site 137", "note": "Its form is shallow in r²SCAN, and may ionise in a larger cell.", "r²SCAN": 0.06}, {"member": "cell 1, site 140", "note": "Its form is shallow in r²SCAN, and may ionise in a larger cell."}, {"member": "cell 2, site 136", "note": "Its form is shallow in r²SCAN, and may ionise in a larger cell. Its form leaves a lasting rearrangement of the film. Its form relaxes to another structure in HSE06."}, {"member": "cell 2, site 81", "note": "Its form is shallow in r²SCAN, and may ionise in a larger cell.", "r²SCAN": 0.06}, {"member": "cell 2, site 88", "r²SCAN": 0.0}, {"member": "cell 3, site 108", "note": "Its form is shallow in r²SCAN, and may ionise in a larger cell.", "r²SCAN": 0.02}, {"member": "cell 3, site 139", "note": "Its form is shallow in r²SCAN, and may ionise in a larger cell.", "r²SCAN": 0.0}, {"member": "cell 3, site 164"}, {"member": "cell 4, site 123", "note": "Its form is shallow in r²SCAN, and may ionise in a larger cell."}, {"member": "cell 4, site 150", "r²SCAN": 0.02}, {"member": "cell 4, site 76"}, {"member": "cell 4, site 96", "note": "Its form is shallow in r²SCAN, and may ionise in a larger cell.", "r²SCAN": 0.08}, {"member": "cell 5, site 113", "note": "Its form is shallow in r²SCAN, and may ionise in a larger cell. Its form leaves a lasting rearrangement of the film.", "r²SCAN": 0.04}, {"member": "cell 5, site 143", "note": "Its form is shallow in r²SCAN, and may ionise in a larger cell."}, {"member": "cell 5, site 156", "r²SCAN": 0.01}, {"member": "cell 6, site 100", "note": "Its form is shallow in r²SCAN, and may ionise in a larger cell."}, {"member": "cell 6, site 133", "note": "Its form is shallow in r²SCAN, and may ionise in a larger cell.", "r²SCAN": 0.22}, {"member": "cell 6, site 158", "r²SCAN": 0.01}, {"member": "cell 7, site 101", "r²SCAN": 0.01}, {"member": "cell 7, site 123", "r²SCAN": 0.08}]}, {"quantity": "the change from the perfect film in the number of the cell's O with an initial-state shift of over +0.8 eV at charge 0", "methods_and_checks": ["Plane-wave PAW DFT in VASP 6.6.1, with the potentials In_d, Ga_d_GW, Zn, O and H, at 450 eV, in a periodic amorphous cell of about 72 metal atoms, made self-consistent at the one k-point (¼, ¼, ¼). Each run begins with a rough one in PBEsol, which in a charged cell gives a BRMIX warning, as it starts from neutral atoms. Every run is a single point at a structure that r²SCAN relaxed in our DFT code, in a cell that a learned potential had quenched. A defect's structure is a minimum from a search about one site. It needn't be the lowest there, nor its charge the stable one. The cell has one defect for about 100 O, and a uniform background cancels any charge. Its O are matched to the perfect film's by the least movement, which also names any vacant site, and a distance from the defect is from the nearest of that site and its H. r²SCAN and LAK are meta-GGAs, and HSE06 is a screened hybrid. A shift is a core electron's binding energy, as XPS sees it, less its element's mean in the perfect cell. An initial-state shift has no hole, and is that of the depth of r²SCAN's 1s level, for the metals too. A shift with the hole comes from the cost in total energy of taking an electron from one atom's O 1s, In 3d, Ga 2p or Zn 2p shell and out of the cell, while the valence electrons relax, without spin, and the atoms and the other core electrons are held. That cost less the 1s level's depth is set against its mean over eight O, or two atoms of that metal, drawn at random from the perfect cell, and the difference is added to the initial-state shift. A defect's cell is aligned with the perfect one on the levels of the half of the atoms that lie furthest from the defect. The atoms described are any hydroxyl's O, the nearest metal to any H on metal and, where electrons are trapped, the nearby metal or pair of metals whose spheres gain most s electrons in r²SCAN. Beside an H, those must also match the metals that hold the electrons in our DFT code. If that leaves no O or no metal, the most changed one is added, which is that within 4 Å whose 1s level the defect moves most, up or down. In, Ga and Zn count as bonded to O within 2.65, 2.35 and 2.5 Å, and to H within 2.45, 2.2 and 2.25, and H to O within 1.3. An initial-state shift can have the wrong sign beside a defect: in our first 450 or so defects, r²SCAN's hole added 0.4 to 1.0 eV at a hydroxyl, and took 0.3 to 1.0 eV from a metal with trapped electrons, 0.2 ± 0.1 from a hydride's metal and 0.1 ± 0.2 from an O beside a vacancy. Beside a charged defect that was alone, with no free carriers, the shifts would be roughly 0.2 eV higher for each positive charge and lower for each negative one, which can be 100% of them, and that isn't added. The few drawn atoms leave the zero of the shifts with a hole unsure by about 0.04 eV, or 8% of a shift of 0.5 eV. In five defects' cells, a cutoff of 600 eV or four k-points moved r²SCAN's shifts by at most 0.01 eV, or 2% of their mean size. Between gases, such shifts were within about 5% of those of PySCF with all electrons, though each metal had only two or three gases. No larger cell was tried, and no second code has repeated a film. Against hydroxyls' measured O 1s shifts in eight crystalline hydroxides and oxyhydroxides, r²SCAN's were 14% (0.16 eV) off on average, mostly too small, which passes our bar of 25%. LAK's and HSE06's were 12% off. In amorphous InGaZnO₄, ZnGa₂O₄ and ZnAl₂O₄, seven separations of O 1s from a metal's line, less the same in that metal's own oxide, were 92% (0.23 eV) off in r²SCAN, which misses that bar, though the sources themselves scatter by 0.1 to 0.3 eV. The shifts of metal–metal bonds in GaSe and InSe had the right sign and were 33% too small, but are too few for a test. No shift at a vacancy or a hydride was checked."], "members": [{"member": "cell 1, site 108", "note": "Its form relaxes to another structure in HSE06.", "r²SCAN": 0.0}, {"member": "cell 1, site 137", "note": "Its form is shallow in r²SCAN, and may ionise in a larger cell.", "r²SCAN": 0.0}, {"member": "cell 1, site 140", "note": "Its form is shallow in r²SCAN, and may ionise in a larger cell.", "r²SCAN": 2.0}, {"member": "cell 2, site 136", "note": "Its form is shallow in r²SCAN, and may ionise in a larger cell. Its form leaves a lasting rearrangement of the film. Its form relaxes to another structure in HSE06.", "r²SCAN": 0.0}, {"member": "cell 2, site 81", "note": "Its form is shallow in r²SCAN, and may ionise in a larger cell.", "r²SCAN": 0.0}, {"member": "cell 2, site 88", "r²SCAN": 0.0}, {"member": "cell 3, site 108", "note": "Its form is shallow in r²SCAN, and may ionise in a larger cell.", "r²SCAN": 0.0}, {"member": "cell 3, site 139", "note": "Its form is shallow in r²SCAN, and may ionise in a larger cell.", "r²SCAN": 0.0}, {"member": "cell 3, site 164", "r²SCAN": 0.0}, {"member": "cell 4, site 123", "note": "Its form is shallow in r²SCAN, and may ionise in a larger cell.", "r²SCAN": 0.0}, {"member": "cell 4, site 150", "r²SCAN": -1.0}, {"member": "cell 4, site 76", "r²SCAN": -1.0}, {"member": "cell 4, site 96", "note": "Its form is shallow in r²SCAN, and may ionise in a larger cell.", "r²SCAN": 0.0}, {"member": "cell 5, site 113", "note": "Its form is shallow in r²SCAN, and may ionise in a larger cell. Its form leaves a lasting rearrangement of the film.", "r²SCAN": 1.0}, {"member": "cell 5, site 143", "note": "Its form is shallow in r²SCAN, and may ionise in a larger cell.", "r²SCAN": 0.0}, {"member": "cell 5, site 156", "r²SCAN": 0.0}, {"member": "cell 6, site 100", "note": "Its form is shallow in r²SCAN, and may ionise in a larger cell.", "r²SCAN": 0.0}, {"member": "cell 6, site 133", "note": "Its form is shallow in r²SCAN, and may ionise in a larger cell.", "r²SCAN": 1.0}, {"member": "cell 6, site 158", "r²SCAN": 0.0}, {"member": "cell 7, site 101", "r²SCAN": 0.0}, {"member": "cell 7, site 123", "r²SCAN": 3.0}]}, {"quantity": "the change from the perfect film in the mean initial-state shift of the O within 4 Å of the defect at charge +2, in eV", "methods_and_checks": ["Plane-wave PAW DFT in VASP 6.6.1, with the potentials In_d, Ga_d_GW, Zn, O and H, at 450 eV, in a periodic amorphous cell of about 72 metal atoms, made self-consistent at the one k-point (¼, ¼, ¼). Each run begins with a rough one in PBEsol, which in a charged cell gives a BRMIX warning, as it starts from neutral atoms. Every run is a single point at a structure that r²SCAN relaxed in our DFT code, in a cell that a learned potential had quenched. A defect's structure is a minimum from a search about one site. It needn't be the lowest there, nor its charge the stable one. The cell has one defect for about 100 O, and a uniform background cancels any charge. Its O are matched to the perfect film's by the least movement, which also names any vacant site, and a distance from the defect is from the nearest of that site and its H. r²SCAN and LAK are meta-GGAs, and HSE06 is a screened hybrid. A shift is a core electron's binding energy, as XPS sees it, less its element's mean in the perfect cell. An initial-state shift has no hole, and is that of the depth of r²SCAN's 1s level, for the metals too. A shift with the hole comes from the cost in total energy of taking an electron from one atom's O 1s, In 3d, Ga 2p or Zn 2p shell and out of the cell, while the valence electrons relax, without spin, and the atoms and the other core electrons are held. That cost less the 1s level's depth is set against its mean over eight O, or two atoms of that metal, drawn at random from the perfect cell, and the difference is added to the initial-state shift. A defect's cell is aligned with the perfect one on the levels of the half of the atoms that lie furthest from the defect. The atoms described are any hydroxyl's O, the nearest metal to any H on metal and, where electrons are trapped, the nearby metal or pair of metals whose spheres gain most s electrons in r²SCAN. Beside an H, those must also match the metals that hold the electrons in our DFT code. If that leaves no O or no metal, the most changed one is added, which is that within 4 Å whose 1s level the defect moves most, up or down. In, Ga and Zn count as bonded to O within 2.65, 2.35 and 2.5 Å, and to H within 2.45, 2.2 and 2.25, and H to O within 1.3. An initial-state shift can have the wrong sign beside a defect: in our first 450 or so defects, r²SCAN's hole added 0.4 to 1.0 eV at a hydroxyl, and took 0.3 to 1.0 eV from a metal with trapped electrons, 0.2 ± 0.1 from a hydride's metal and 0.1 ± 0.2 from an O beside a vacancy. Beside a charged defect that was alone, with no free carriers, the shifts would be roughly 0.2 eV higher for each positive charge and lower for each negative one, which can be 100% of them, and that isn't added. The few drawn atoms leave the zero of the shifts with a hole unsure by about 0.04 eV, or 8% of a shift of 0.5 eV. In five defects' cells, a cutoff of 600 eV or four k-points moved r²SCAN's shifts by at most 0.01 eV, or 2% of their mean size. Between gases, such shifts were within about 5% of those of PySCF with all electrons, though each metal had only two or three gases. No larger cell was tried, and no second code has repeated a film. Against hydroxyls' measured O 1s shifts in eight crystalline hydroxides and oxyhydroxides, r²SCAN's were 14% (0.16 eV) off on average, mostly too small, which passes our bar of 25%. LAK's and HSE06's were 12% off. In amorphous InGaZnO₄, ZnGa₂O₄ and ZnAl₂O₄, seven separations of O 1s from a metal's line, less the same in that metal's own oxide, were 92% (0.23 eV) off in r²SCAN, which misses that bar, though the sources themselves scatter by 0.1 to 0.3 eV. The shifts of metal–metal bonds in GaSe and InSe had the right sign and were 33% too small, but are too few for a test. No shift at a vacancy or a hydride was checked."], "members": [{"member": "cell 1, site 108", "note": "Its form lies over another that a wider search found at its site.", "r²SCAN": -0.01}, {"note": "Its form leaves a lasting rearrangement of the film.", "r²SCAN": -0.04}, {"member": "cell 1, site 137", "r²SCAN": 0.31}, {"member": "cell 1, site 140", "r²SCAN": 0.34}, {"member": "cell 1, site 151", "r²SCAN": 0.3}, {"member": "cell 2, site 136", "note": "Its form lies over another that a wider search found at its site.", "r²SCAN": 0.02}, {"member": "cell 2, site 136, from a later search", "note": "Its form lies over another that a wider search found at its site."}, {"member": "cell 2, site 81", "note": "Its form leaves a lasting rearrangement of the film."}, {"member": "cell 2, site 84", "note": "Its form relaxes to another structure in HSE06."}, {"member": "cell 2, site 88"}, {"member": "cell 3, site 108", "r²SCAN": 0.33}, {"member": "cell 3, site 139", "note": "Its form leaves a lasting rearrangement of the film.", "r²SCAN": -0.05}, {"member": "cell 3, site 164"}, {"member": "cell 3, site 94", "r²SCAN": 0.22}, {"member": "cell 4, site 123", "note": "Its form leaves a lasting rearrangement of the film.", "r²SCAN": 0.1}, {"member": "cell 4, site 150", "note": "Its form leaves a lasting rearrangement of the film. Its form lies over another that a wider search found at its site.", "r²SCAN": -0.03}, {"note": "Its form leaves a lasting rearrangement of the film."}, {"member": "cell 4, site 76"}, {"member": "cell 4, site 96", "note": "Its form leaves a lasting rearrangement of the film. Its form lies over another that a wider search found at its site.", "r²SCAN": 0.0}, {"member": "cell 4, site 96, from a later search", "r²SCAN": 0.22}, {"member": "cell 5, site 113", "note": "Its form lies over another that a wider search found at its site.", "r²SCAN": 0.26}, {"member": "cell 5, site 143", "r²SCAN": 0.34}, {"member": "cell 5, site 153", "r²SCAN": 0.31}, {"member": "cell 5, site 156", "note": "Its form lies over another that a wider search found at its site."}, {"r²SCAN": 0.09}, {"member": "cell 6, site 100", "r²SCAN": 0.09}, {"member": "cell 6, site 101", "r²SCAN": 0.29}, {"member": "cell 6, site 133", "r²SCAN": 0.3}, {"member": "cell 6, site 158"}, {"member": "cell 7, site 101", "note": "Its form lies over another that a wider search found at its site.", "r²SCAN": 0.1}, {"member": "cell 7, site 101, from a later search"}, {"member": "cell 7, site 123"}, {"member": "cell 7, site 167", "r²SCAN": 0.14}, {"member": "cell 7, site 89", "r²SCAN": 0.2}]}, {"quantity": "the change from the perfect film in the number of the cell's O with an initial-state shift of over +0.8 eV at charge +2", "methods_and_checks": ["Plane-wave PAW DFT in VASP 6.6.1, with the potentials In_d, Ga_d_GW, Zn, O and H, at 450 eV, in a periodic amorphous cell of about 72 metal atoms, made self-consistent at the one k-point (¼, ¼, ¼). Each run begins with a rough one in PBEsol, which in a charged cell gives a BRMIX warning, as it starts from neutral atoms. Every run is a single point at a structure that r²SCAN relaxed in our DFT code, in a cell that a learned potential had quenched. A defect's structure is a minimum from a search about one site. It needn't be the lowest there, nor its charge the stable one. The cell has one defect for about 100 O, and a uniform background cancels any charge. Its O are matched to the perfect film's by the least movement, which also names any vacant site, and a distance from the defect is from the nearest of that site and its H. r²SCAN and LAK are meta-GGAs, and HSE06 is a screened hybrid. A shift is a core electron's binding energy, as XPS sees it, less its element's mean in the perfect cell. An initial-state shift has no hole, and is that of the depth of r²SCAN's 1s level, for the metals too. A shift with the hole comes from the cost in total energy of taking an electron from one atom's O 1s, In 3d, Ga 2p or Zn 2p shell and out of the cell, while the valence electrons relax, without spin, and the atoms and the other core electrons are held. That cost less the 1s level's depth is set against its mean over eight O, or two atoms of that metal, drawn at random from the perfect cell, and the difference is added to the initial-state shift. A defect's cell is aligned with the perfect one on the levels of the half of the atoms that lie furthest from the defect. The atoms described are any hydroxyl's O, the nearest metal to any H on metal and, where electrons are trapped, the nearby metal or pair of metals whose spheres gain most s electrons in r²SCAN. Beside an H, those must also match the metals that hold the electrons in our DFT code. If that leaves no O or no metal, the most changed one is added, which is that within 4 Å whose 1s level the defect moves most, up or down. In, Ga and Zn count as bonded to O within 2.65, 2.35 and 2.5 Å, and to H within 2.45, 2.2 and 2.25, and H to O within 1.3. An initial-state shift can have the wrong sign beside a defect: in our first 450 or so defects, r²SCAN's hole added 0.4 to 1.0 eV at a hydroxyl, and took 0.3 to 1.0 eV from a metal with trapped electrons, 0.2 ± 0.1 from a hydride's metal and 0.1 ± 0.2 from an O beside a vacancy. Beside a charged defect that was alone, with no free carriers, the shifts would be roughly 0.2 eV higher for each positive charge and lower for each negative one, which can be 100% of them, and that isn't added. The few drawn atoms leave the zero of the shifts with a hole unsure by about 0.04 eV, or 8% of a shift of 0.5 eV. In five defects' cells, a cutoff of 600 eV or four k-points moved r²SCAN's shifts by at most 0.01 eV, or 2% of their mean size. Between gases, such shifts were within about 5% of those of PySCF with all electrons, though each metal had only two or three gases. No larger cell was tried, and no second code has repeated a film. Against hydroxyls' measured O 1s shifts in eight crystalline hydroxides and oxyhydroxides, r²SCAN's were 14% (0.16 eV) off on average, mostly too small, which passes our bar of 25%. LAK's and HSE06's were 12% off. In amorphous InGaZnO₄, ZnGa₂O₄ and ZnAl₂O₄, seven separations of O 1s from a metal's line, less the same in that metal's own oxide, were 92% (0.23 eV) off in r²SCAN, which misses that bar, though the sources themselves scatter by 0.1 to 0.3 eV. The shifts of metal–metal bonds in GaSe and InSe had the right sign and were 33% too small, but are too few for a test. No shift at a vacancy or a hydride was checked."], "members": [{"member": "cell 1, site 108", "note": "Its form lies over another that a wider search found at its site.", "r²SCAN": 0.0}, {"note": "Its form leaves a lasting rearrangement of the film.", "r²SCAN": 0.0}, {"member": "cell 1, site 137", "r²SCAN": 2.0}, {"member": "cell 1, site 140", "r²SCAN": 4.0}, {"member": "cell 1, site 151", "r²SCAN": 0.0}, {"member": "cell 2, site 136", "note": "Its form lies over another that a wider search found at its site.", "r²SCAN": 0.0}, {"member": "cell 2, site 136, from a later search", "note": "Its form lies over another that a wider search found at its site.", "r²SCAN": 0.0}, {"member": "cell 2, site 81", "note": "Its form leaves a lasting rearrangement of the film.", "r²SCAN": 0.0}, {"member": "cell 2, site 84", "note": "Its form relaxes to another structure in HSE06.", "r²SCAN": 0.0}, {"member": "cell 2, site 88", "r²SCAN": 0.0}, {"member": "cell 3, site 108", "r²SCAN": 3.0}, {"member": "cell 3, site 139", "note": "Its form leaves a lasting rearrangement of the film.", "r²SCAN": 0.0}, {"member": "cell 3, site 164", "r²SCAN": 0.0}, {"member": "cell 3, site 94", "r²SCAN": 0.0}, {"member": "cell 4, site 123", "note": "Its form leaves a lasting rearrangement of the film.", "r²SCAN": -1.0}, {"member": "cell 4, site 150", "note": "Its form leaves a lasting rearrangement of the film. Its form lies over another that a wider search found at its site.", "r²SCAN": -1.0}, {"note": "Its form leaves a lasting rearrangement of the film.", "r²SCAN": 0.0}, {"member": "cell 4, site 76", "r²SCAN": 0.0}, {"member": "cell 4, site 96", "note": "Its form leaves a lasting rearrangement of the film. Its form lies over another that a wider search found at its site.", "r²SCAN": -1.0}, {"member": "cell 4, site 96, from a later search", "r²SCAN": 0.0}, {"member": "cell 5, site 113", "note": "Its form lies over another that a wider search found at its site.", "r²SCAN": 0.0}, {"member": "cell 5, site 143", "r²SCAN": 1.0}, {"member": "cell 5, site 153", "r²SCAN": 1.0}, {"member": "cell 5, site 156", "note": "Its form lies over another that a wider search found at its site.", "r²SCAN": 0.0}, {"r²SCAN": 0.0}, {"member": "cell 6, site 100", "r²SCAN": 1.0}, {"member": "cell 6, site 101", "r²SCAN": 1.0}, {"member": "cell 6, site 133", "r²SCAN": 0.0}, {"member": "cell 6, site 158", "r²SCAN": 0.0}, {"member": "cell 7, site 101", "note": "Its form lies over another that a wider search found at its site.", "r²SCAN": 0.0}, {"member": "cell 7, site 101, from a later search", "r²SCAN": 0.0}, {"member": "cell 7, site 123", "r²SCAN": 3.0}, {"member": "cell 7, site 167", "r²SCAN": 0.0}, {"member": "cell 7, site 89", "r²SCAN": 0.0}]}, {"quantity": "the In 3d shift of a metal with a share of the trapped electrons at charge 0, with the hole, in eV", "methods_and_checks": ["Plane-wave PAW DFT in VASP 6.6.1, with the potentials In_d, Ga_d_GW, Zn, O and H, at 450 eV, in a periodic amorphous cell of about 72 metal atoms, made self-consistent at the one k-point (¼, ¼, ¼). Each run begins with a rough one in PBEsol, which in a charged cell gives a BRMIX warning, as it starts from neutral atoms. Every run is a single point at a structure that r²SCAN relaxed in our DFT code, in a cell that a learned potential had quenched. A defect's structure is a minimum from a search about one site. It needn't be the lowest there, nor its charge the stable one. The cell has one defect for about 100 O, and a uniform background cancels any charge. Its O are matched to the perfect film's by the least movement, which also names any vacant site, and a distance from the defect is from the nearest of that site and its H. r²SCAN and LAK are meta-GGAs, and HSE06 is a screened hybrid. A shift is a core electron's binding energy, as XPS sees it, less its element's mean in the perfect cell. An initial-state shift has no hole, and is that of the depth of r²SCAN's 1s level, for the metals too. A shift with the hole comes from the cost in total energy of taking an electron from one atom's O 1s, In 3d, Ga 2p or Zn 2p shell and out of the cell, while the valence electrons relax, without spin, and the atoms and the other core electrons are held. That cost less the 1s level's depth is set against its mean over eight O, or two atoms of that metal, drawn at random from the perfect cell, and the difference is added to the initial-state shift. A defect's cell is aligned with the perfect one on the levels of the half of the atoms that lie furthest from the defect. The atoms described are any hydroxyl's O, the nearest metal to any H on metal and, where electrons are trapped, the nearby metal or pair of metals whose spheres gain most s electrons in r²SCAN. Beside an H, those must also match the metals that hold the electrons in our DFT code. If that leaves no O or no metal, the most changed one is added, which is that within 4 Å whose 1s level the defect moves most, up or down. In, Ga and Zn count as bonded to O within 2.65, 2.35 and 2.5 Å, and to H within 2.45, 2.2 and 2.25, and H to O within 1.3. An initial-state shift can have the wrong sign beside a defect: in our first 450 or so defects, r²SCAN's hole added 0.4 to 1.0 eV at a hydroxyl, and took 0.3 to 1.0 eV from a metal with trapped electrons, 0.2 ± 0.1 from a hydride's metal and 0.1 ± 0.2 from an O beside a vacancy. Beside a charged defect that was alone, with no free carriers, the shifts would be roughly 0.2 eV higher for each positive charge and lower for each negative one, which can be 100% of them, and that isn't added. The few drawn atoms leave the zero of the shifts with a hole unsure by about 0.04 eV, or 8% of a shift of 0.5 eV. In five defects' cells, a cutoff of 600 eV or four k-points moved r²SCAN's shifts by at most 0.01 eV, or 2% of their mean size. Between gases, such shifts were within about 5% of those of PySCF with all electrons, though each metal had only two or three gases. No larger cell was tried, and no second code has repeated a film. Against hydroxyls' measured O 1s shifts in eight crystalline hydroxides and oxyhydroxides, r²SCAN's were 14% (0.16 eV) off on average, mostly too small, which passes our bar of 25%. LAK's and HSE06's were 12% off. In amorphous InGaZnO₄, ZnGa₂O₄ and ZnAl₂O₄, seven separations of O 1s from a metal's line, less the same in that metal's own oxide, were 92% (0.23 eV) off in r²SCAN, which misses that bar, though the sources themselves scatter by 0.1 to 0.3 eV. The shifts of metal–metal bonds in GaSe and InSe had the right sign and were 33% too small, but are too few for a test. No shift at a vacancy or a hydride was checked."], "members": [{"note": "Its form relaxes to another structure in HSE06.", "LAK": -0.23}, {"note": "Its form relaxes to another structure in HSE06.", "r²SCAN": 0.01, "LAK": 0.0, "HSE06": -0.01}, {"member": "cell 1, site 137, In 15 (3 O)", "note": "Its form is shallow in r²SCAN, and may ionise in a larger cell.", "r²SCAN": -0.34, "LAK": -0.34, "HSE06": -0.41}, {"member": "cell 1, site 140, In 29 (4 O)", "note": "Its form is shallow in r²SCAN, and may ionise in a larger cell.", "LAK": -0.52}, {"member": "cell 2, site 136, In 49 (5 O)", "note": "Its form is shallow in r²SCAN, and may ionise in a larger cell. Its form leaves a lasting rearrangement of the film. Its form relaxes to another structure in HSE06.", "LAK": -0.31, "HSE06": -0.37}, {"member": "cell 2, site 136, In 6 (5 O)", "note": "Its form is shallow in r²SCAN, and may ionise in a larger cell. Its form leaves a lasting rearrangement of the film. Its form relaxes to another structure in HSE06.", "r²SCAN": -0.69, "LAK": -0.74, "HSE06": -0.82}, {"member": "cell 2, site 81, In 17 (4 O)", "note": "Its form is shallow in r²SCAN, and may ionise in a larger cell.", "r²SCAN": -0.6}, {"member": "cell 2, site 81, In 45 (5 O)", "note": "Its form is shallow in r²SCAN, and may ionise in a larger cell.", "HSE06": -0.6}, {"member": "cell 2, site 88, In 48 (3 O)", "r²SCAN": -0.58, "LAK": -0.65, "HSE06": -0.64}, {"note": "Its form is shallow in r²SCAN, and may ionise in a larger cell.", "r²SCAN": -0.26, "LAK": -0.3, "HSE06": -0.3}, {"note": "Its form is shallow in r²SCAN, and may ionise in a larger cell.", "r²SCAN": -0.02, "LAK": -0.03, "HSE06": -0.07}, {"member": "cell 3, site 139, In 47 (4 O)", "note": "Its form is shallow in r²SCAN, and may ionise in a larger cell.", "LAK": -0.75, "HSE06": -0.81}, {"r²SCAN": -0.02, "LAK": -0.04, "HSE06": -0.03}, {"LAK": -0.22}, {"note": "Its form is shallow in r²SCAN, and may ionise in a larger cell.", "r²SCAN": -0.38, "HSE06": -0.43}, {"note": "Its form is shallow in r²SCAN, and may ionise in a larger cell.", "r²SCAN": -0.1, "LAK": -0.12}, {"r²SCAN": 0.01, "LAK": 0.0, "HSE06": 0.04}, {"member": "cell 4, site 76, In 21 (4 O)"}, {"member": "cell 4, site 76, In 8 (4 O)", "r²SCAN": -0.07, "LAK": -0.09, "HSE06": -0.08}, {"member": "cell 4, site 96, In 38 (3 O)", "note": "Its form is shallow in r²SCAN, and may ionise in a larger cell."}, {"member": "cell 5, site 113, In 1 (4 O)", "note": "Its form is shallow in r²SCAN, and may ionise in a larger cell. Its form leaves a lasting rearrangement of the film.", "LAK": 0.21, "HSE06": 0.21}, {"member": "cell 5, site 113, In 50 (4 O)", "note": "Its form is shallow in r²SCAN, and may ionise in a larger cell. Its form leaves a lasting rearrangement of the film.", "r²SCAN": -0.39, "LAK": -0.41, "HSE06": -0.46}, {"member": "cell 5, site 143, In 38 (3 O)", "note": "Its form is shallow in r²SCAN, and may ionise in a larger cell.", "HSE06": -0.21}, {"r²SCAN": -0.36, "LAK": -0.39, "HSE06": -0.41}, {"LAK": -0.22, "HSE06": -0.21}, {"member": "cell 6, site 100, In 8 (4 O)", "note": "Its form is shallow in r²SCAN, and may ionise in a larger cell.", "r²SCAN": -0.45, "LAK": -0.45, "HSE06": -0.56}, {"member": "cell 6, site 133, In 31 (4 O)", "note": "Its form is shallow in r²SCAN, and may ionise in a larger cell.", "r²SCAN": -0.35, "LAK": -0.42, "HSE06": -0.43}, {"member": "cell 6, site 133, In 40 (4 O)", "note": "Its form is shallow in r²SCAN, and may ionise in a larger cell.", "r²SCAN": -0.49}, {"r²SCAN": -0.21, "LAK": -0.22}, {"member": "cell 7, site 101, In 22 (4 O)", "r²SCAN": 0.39, "LAK": 0.39, "HSE06": 0.4}, {"member": "cell 7, site 101, In 32 (3 O)", "r²SCAN": -0.06, "LAK": -0.12, "HSE06": -0.06}, {"r²SCAN": 0.02, "LAK": -0.02, "HSE06": 0.03}]}, {"quantity": "the In 3d shift of the most changed metal within 4 Å at charge +2, with the hole, in eV", "methods_and_checks": ["Plane-wave PAW DFT in VASP 6.6.1, with the potentials In_d, Ga_d_GW, Zn, O and H, at 450 eV, in a periodic amorphous cell of about 72 metal atoms, made self-consistent at the one k-point (¼, ¼, ¼). Each run begins with a rough one in PBEsol, which in a charged cell gives a BRMIX warning, as it starts from neutral atoms. Every run is a single point at a structure that r²SCAN relaxed in our DFT code, in a cell that a learned potential had quenched. A defect's structure is a minimum from a search about one site. It needn't be the lowest there, nor its charge the stable one. The cell has one defect for about 100 O, and a uniform background cancels any charge. Its O are matched to the perfect film's by the least movement, which also names any vacant site, and a distance from the defect is from the nearest of that site and its H. r²SCAN and LAK are meta-GGAs, and HSE06 is a screened hybrid. A shift is a core electron's binding energy, as XPS sees it, less its element's mean in the perfect cell. An initial-state shift has no hole, and is that of the depth of r²SCAN's 1s level, for the metals too. A shift with the hole comes from the cost in total energy of taking an electron from one atom's O 1s, In 3d, Ga 2p or Zn 2p shell and out of the cell, while the valence electrons relax, without spin, and the atoms and the other core electrons are held. That cost less the 1s level's depth is set against its mean over eight O, or two atoms of that metal, drawn at random from the perfect cell, and the difference is added to the initial-state shift. A defect's cell is aligned with the perfect one on the levels of the half of the atoms that lie furthest from the defect. The atoms described are any hydroxyl's O, the nearest metal to any H on metal and, where electrons are trapped, the nearby metal or pair of metals whose spheres gain most s electrons in r²SCAN. Beside an H, those must also match the metals that hold the electrons in our DFT code. If that leaves no O or no metal, the most changed one is added, which is that within 4 Å whose 1s level the defect moves most, up or down. In, Ga and Zn count as bonded to O within 2.65, 2.35 and 2.5 Å, and to H within 2.45, 2.2 and 2.25, and H to O within 1.3. An initial-state shift can have the wrong sign beside a defect: in our first 450 or so defects, r²SCAN's hole added 0.4 to 1.0 eV at a hydroxyl, and took 0.3 to 1.0 eV from a metal with trapped electrons, 0.2 ± 0.1 from a hydride's metal and 0.1 ± 0.2 from an O beside a vacancy. Beside a charged defect that was alone, with no free carriers, the shifts would be roughly 0.2 eV higher for each positive charge and lower for each negative one, which can be 100% of them, and that isn't added. The few drawn atoms leave the zero of the shifts with a hole unsure by about 0.04 eV, or 8% of a shift of 0.5 eV. In five defects' cells, a cutoff of 600 eV or four k-points moved r²SCAN's shifts by at most 0.01 eV, or 2% of their mean size. Between gases, such shifts were within about 5% of those of PySCF with all electrons, though each metal had only two or three gases. No larger cell was tried, and no second code has repeated a film. Against hydroxyls' measured O 1s shifts in eight crystalline hydroxides and oxyhydroxides, r²SCAN's were 14% (0.16 eV) off on average, mostly too small, which passes our bar of 25%. LAK's and HSE06's were 12% off. In amorphous InGaZnO₄, ZnGa₂O₄ and ZnAl₂O₄, seven separations of O 1s from a metal's line, less the same in that metal's own oxide, were 92% (0.23 eV) off in r²SCAN, which misses that bar, though the sources themselves scatter by 0.1 to 0.3 eV. The shifts of metal–metal bonds in GaSe and InSe had the right sign and were 33% too small, but are too few for a test. No shift at a vacancy or a hydride was checked."], "members": [{"note": "Its form lies over another that a wider search found at its site.", "r²SCAN": -0.08, "HSE06": -0.06}, {"note": "Its form leaves a lasting rearrangement of the film.", "HSE06": -0.1}, {"member": "cell 1, site 137, In 21 (5 O)", "r²SCAN": 0.52, "HSE06": 0.55}, {"member": "cell 1, site 151, In 49 (5 O)", "r²SCAN": 0.46, "LAK": 0.47, "HSE06": 0.5}, {"member": "cell 2, site 136, In 49 (5 O)", "note": "Its form lies over another that a wider search found at its site.", "r²SCAN": 0.52, "HSE06": 0.58}, {"member": "cell 2, site 81, In 11 (5 O)", "note": "Its form leaves a lasting rearrangement of the film."}, {"member": "cell 2, site 84, In 34 (5 O)", "note": "Its form relaxes to another structure in HSE06.", "r²SCAN": 0.23, "LAK": 0.24}, {"member": "cell 2, site 88, In 48 (4 O)", "LAK": 0.47, "HSE06": 0.65}, {"r²SCAN": 0.75, "LAK": 0.75, "HSE06": 0.82}, {"member": "cell 3, site 139, In 22 (5 O)", "note": "Its form leaves a lasting rearrangement of the film.", "r²SCAN": 0.06, "LAK": 0.06, "HSE06": 0.08}, {"member": "cell 3, site 94, In 52 (4 O)", "r²SCAN": 0.42, "LAK": 0.41, "HSE06": 0.49}, {"note": "Its form leaves a lasting rearrangement of the film. Its form lies over another that a wider search found at its site.", "r²SCAN": 0.29, "LAK": 0.31, "HSE06": 0.32}, {"note": "Its form leaves a lasting rearrangement of the film.", "HSE06": -0.12}, {"member": "cell 4, site 76, In 8 (4 O)", "r²SCAN": 0.74, "LAK": 0.74, "HSE06": 0.9}, {"member": "cell 4, site 96, In 39 (6 O)", "note": "Its form leaves a lasting rearrangement of the film. Its form lies over another that a wider search found at its site.", "r²SCAN": 0.03, "LAK": 0.03, "HSE06": 0.05}, {"member": "cell 4, site 96, from a later search, In 30 (5 O)", "r²SCAN": -0.06, "HSE06": -0.03}, {"member": "cell 5, site 113, In 37 (5 O)", "note": "Its form lies over another that a wider search found at its site.", "r²SCAN": 0.36, "LAK": 0.35, "HSE06": 0.39}, {"member": "cell 5, site 143, In 40 (5 O)", "r²SCAN": 0.43, "LAK": 0.4, "HSE06": 0.47}, {"member": "cell 5, site 153, In 29 (5 O)", "r²SCAN": 0.26, "LAK": 0.24, "HSE06": 0.29}, {"note": "Its form lies over another that a wider search found at its site.", "r²SCAN": 0.58, "HSE06": 0.65}, {"member": "cell 6, site 100, In 38 (5 O)", "r²SCAN": -0.04, "LAK": -0.05, "HSE06": -0.02}, {"member": "cell 6, site 101, In 37 (4 O)", "r²SCAN": 0.52, "LAK": 0.52}, {"member": "cell 6, site 133, In 30 (5 O)", "LAK": 0.5, "HSE06": 0.52}, {"member": "cell 7, site 101, In 32 (4 O)", "note": "Its form lies over another that a wider search found at its site.", "r²SCAN": 0.44, "LAK": 0.41, "HSE06": 0.51}, {"member": "cell 7, site 101, from a later search, In 15 (5 O)", "r²SCAN": -0.09, "LAK": -0.1, "HSE06": -0.09}, {"member": "cell 7, site 167, In 59 (5 O)", "r²SCAN": 0.23, "LAK": 0.22, "HSE06": 0.26}, {"member": "cell 7, site 89, In 18 (6 O)", "LAK": 0.3}]}, {"quantity": "the O 1s shift of the most changed O within 4 Å at charge 0, with the hole, in eV", "methods_and_checks": ["Plane-wave PAW DFT in VASP 6.6.1, with the potentials In_d, Ga_d_GW, Zn, O and H, at 450 eV, in a periodic amorphous cell of about 72 metal atoms, made self-consistent at the one k-point (¼, ¼, ¼). Each run begins with a rough one in PBEsol, which in a charged cell gives a BRMIX warning, as it starts from neutral atoms. Every run is a single point at a structure that r²SCAN relaxed in our DFT code, in a cell that a learned potential had quenched. A defect's structure is a minimum from a search about one site. It needn't be the lowest there, nor its charge the stable one. The cell has one defect for about 100 O, and a uniform background cancels any charge. Its O are matched to the perfect film's by the least movement, which also names any vacant site, and a distance from the defect is from the nearest of that site and its H. r²SCAN and LAK are meta-GGAs, and HSE06 is a screened hybrid. A shift is a core electron's binding energy, as XPS sees it, less its element's mean in the perfect cell. An initial-state shift has no hole, and is that of the depth of r²SCAN's 1s level, for the metals too. A shift with the hole comes from the cost in total energy of taking an electron from one atom's O 1s, In 3d, Ga 2p or Zn 2p shell and out of the cell, while the valence electrons relax, without spin, and the atoms and the other core electrons are held. That cost less the 1s level's depth is set against its mean over eight O, or two atoms of that metal, drawn at random from the perfect cell, and the difference is added to the initial-state shift. A defect's cell is aligned with the perfect one on the levels of the half of the atoms that lie furthest from the defect. The atoms described are any hydroxyl's O, the nearest metal to any H on metal and, where electrons are trapped, the nearby metal or pair of metals whose spheres gain most s electrons in r²SCAN. Beside an H, those must also match the metals that hold the electrons in our DFT code. If that leaves no O or no metal, the most changed one is added, which is that within 4 Å whose 1s level the defect moves most, up or down. In, Ga and Zn count as bonded to O within 2.65, 2.35 and 2.5 Å, and to H within 2.45, 2.2 and 2.25, and H to O within 1.3. An initial-state shift can have the wrong sign beside a defect: in our first 450 or so defects, r²SCAN's hole added 0.4 to 1.0 eV at a hydroxyl, and took 0.3 to 1.0 eV from a metal with trapped electrons, 0.2 ± 0.1 from a hydride's metal and 0.1 ± 0.2 from an O beside a vacancy. Beside a charged defect that was alone, with no free carriers, the shifts would be roughly 0.2 eV higher for each positive charge and lower for each negative one, which can be 100% of them, and that isn't added. The few drawn atoms leave the zero of the shifts with a hole unsure by about 0.04 eV, or 8% of a shift of 0.5 eV. In five defects' cells, a cutoff of 600 eV or four k-points moved r²SCAN's shifts by at most 0.01 eV, or 2% of their mean size. Between gases, such shifts were within about 5% of those of PySCF with all electrons, though each metal had only two or three gases. No larger cell was tried, and no second code has repeated a film. Against hydroxyls' measured O 1s shifts in eight crystalline hydroxides and oxyhydroxides, r²SCAN's were 14% (0.16 eV) off on average, mostly too small, which passes our bar of 25%. LAK's and HSE06's were 12% off. In amorphous InGaZnO₄, ZnGa₂O₄ and ZnAl₂O₄, seven separations of O 1s from a metal's line, less the same in that metal's own oxide, were 92% (0.23 eV) off in r²SCAN, which misses that bar, though the sources themselves scatter by 0.1 to 0.3 eV. The shifts of metal–metal bonds in GaSe and InSe had the right sign and were 33% too small, but are too few for a test. No shift at a vacancy or a hydride was checked."], "members": [{"note": "Its form relaxes to another structure in HSE06.", "r²SCAN": -0.92, "LAK": -0.96, "HSE06": -0.99}, {"member": "cell 1, site 137, O 85 (In3)", "note": "Its form is shallow in r²SCAN, and may ionise in a larger cell.", "r²SCAN": -0.35, "LAK": -0.38, "HSE06": -0.41}, {"member": "cell 1, site 140, O 121 (In3Zn)", "note": "Its form is shallow in r²SCAN, and may ionise in a larger cell.", "r²SCAN": 0.51, "HSE06": 0.49}, {"member": "cell 2, site 136, O 165 (In3Zn)", "note": "Its form is shallow in r²SCAN, and may ionise in a larger cell. Its form leaves a lasting rearrangement of the film. Its form relaxes to another structure in HSE06."}, {"note": "Its form is shallow in r²SCAN, and may ionise in a larger cell."}, {"member": "cell 2, site 88, O 82 (In3)", "r²SCAN": 0.07, "LAK": 0.05, "HSE06": 0.05}, {"note": "Its form is shallow in r²SCAN, and may ionise in a larger cell.", "r²SCAN": 0.04, "LAK": 0.03, "HSE06": 0.02}, {"member": "cell 3, site 139, O 80 (In2Zn)", "note": "Its form is shallow in r²SCAN, and may ionise in a larger cell.", "r²SCAN": -0.09, "LAK": -0.09}, {"r²SCAN": -0.26, "HSE06": -0.27}, {"note": "Its form is shallow in r²SCAN, and may ionise in a larger cell.", "r²SCAN": 0.38, "LAK": 0.35, "HSE06": 0.37}, {"r²SCAN": 0.58, "LAK": 0.58, "HSE06": 0.58}, {"member": "cell 4, site 76, O 141 (In3Zn)", "r²SCAN": 0.34, "LAK": 0.31, "HSE06": 0.32}, {"member": "cell 4, site 96, O 131 (In4)", "note": "Its form is shallow in r²SCAN, and may ionise in a larger cell.", "r²SCAN": 0.07, "LAK": 0.03, "HSE06": 0.05}, {"member": "cell 5, site 113, O 168 (InZn3)", "note": "Its form is shallow in r²SCAN, and may ionise in a larger cell. Its form leaves a lasting rearrangement of the film.", "LAK": -0.21}, {"member": "cell 5, site 143, O 148 (In2Zn2)", "note": "Its form is shallow in r²SCAN, and may ionise in a larger cell.", "r²SCAN": 0.4, "LAK": 0.35, "HSE06": 0.36}, {"r²SCAN": 0.46, "LAK": 0.4, "HSE06": 0.44}, {"member": "cell 6, site 100, O 89 (In3Zn)", "note": "Its form is shallow in r²SCAN, and may ionise in a larger cell."}, {"member": "cell 6, site 133, O 73 (In3Zn)", "note": "Its form is shallow in r²SCAN, and may ionise in a larger cell.", "r²SCAN": 0.35, "LAK": 0.33, "HSE06": 0.33}, {"r²SCAN": -0.08, "HSE06": -0.1}, {"member": "cell 7, site 101, O 160 (In3)", "LAK": -0.73, "HSE06": -0.75}, {"HSE06": 0.21}]}, {"quantity": "the O 1s shift of the most changed O within 4 Å at charge +2, with the hole, in eV", "methods_and_checks": ["Plane-wave PAW DFT in VASP 6.6.1, with the potentials In_d, Ga_d_GW, Zn, O and H, at 450 eV, in a periodic amorphous cell of about 72 metal atoms, made self-consistent at the one k-point (¼, ¼, ¼). Each run begins with a rough one in PBEsol, which in a charged cell gives a BRMIX warning, as it starts from neutral atoms. Every run is a single point at a structure that r²SCAN relaxed in our DFT code, in a cell that a learned potential had quenched. A defect's structure is a minimum from a search about one site. It needn't be the lowest there, nor its charge the stable one. The cell has one defect for about 100 O, and a uniform background cancels any charge. Its O are matched to the perfect film's by the least movement, which also names any vacant site, and a distance from the defect is from the nearest of that site and its H. r²SCAN and LAK are meta-GGAs, and HSE06 is a screened hybrid. A shift is a core electron's binding energy, as XPS sees it, less its element's mean in the perfect cell. An initial-state shift has no hole, and is that of the depth of r²SCAN's 1s level, for the metals too. A shift with the hole comes from the cost in total energy of taking an electron from one atom's O 1s, In 3d, Ga 2p or Zn 2p shell and out of the cell, while the valence electrons relax, without spin, and the atoms and the other core electrons are held. That cost less the 1s level's depth is set against its mean over eight O, or two atoms of that metal, drawn at random from the perfect cell, and the difference is added to the initial-state shift. A defect's cell is aligned with the perfect one on the levels of the half of the atoms that lie furthest from the defect. The atoms described are any hydroxyl's O, the nearest metal to any H on metal and, where electrons are trapped, the nearby metal or pair of metals whose spheres gain most s electrons in r²SCAN. Beside an H, those must also match the metals that hold the electrons in our DFT code. If that leaves no O or no metal, the most changed one is added, which is that within 4 Å whose 1s level the defect moves most, up or down. In, Ga and Zn count as bonded to O within 2.65, 2.35 and 2.5 Å, and to H within 2.45, 2.2 and 2.25, and H to O within 1.3. An initial-state shift can have the wrong sign beside a defect: in our first 450 or so defects, r²SCAN's hole added 0.4 to 1.0 eV at a hydroxyl, and took 0.3 to 1.0 eV from a metal with trapped electrons, 0.2 ± 0.1 from a hydride's metal and 0.1 ± 0.2 from an O beside a vacancy. Beside a charged defect that was alone, with no free carriers, the shifts would be roughly 0.2 eV higher for each positive charge and lower for each negative one, which can be 100% of them, and that isn't added. The few drawn atoms leave the zero of the shifts with a hole unsure by about 0.04 eV, or 8% of a shift of 0.5 eV. In five defects' cells, a cutoff of 600 eV or four k-points moved r²SCAN's shifts by at most 0.01 eV, or 2% of their mean size. Between gases, such shifts were within about 5% of those of PySCF with all electrons, though each metal had only two or three gases. No larger cell was tried, and no second code has repeated a film. Against hydroxyls' measured O 1s shifts in eight crystalline hydroxides and oxyhydroxides, r²SCAN's were 14% (0.16 eV) off on average, mostly too small, which passes our bar of 25%. LAK's and HSE06's were 12% off. In amorphous InGaZnO₄, ZnGa₂O₄ and ZnAl₂O₄, seven separations of O 1s from a metal's line, less the same in that metal's own oxide, were 92% (0.23 eV) off in r²SCAN, which misses that bar, though the sources themselves scatter by 0.1 to 0.3 eV. The shifts of metal–metal bonds in GaSe and InSe had the right sign and were 33% too small, but are too few for a test. No shift at a vacancy or a hydride was checked."], "members": [{"note": "Its form lies over another that a wider search found at its site.", "r²SCAN": 0.14, "LAK": 0.12}, {"note": "Its form leaves a lasting rearrangement of the film.", "r²SCAN": -0.1, "LAK": -0.12, "HSE06": -0.1}, {"member": "cell 1, site 137, O 141 (In4)", "r²SCAN": 0.63, "LAK": 0.65, "HSE06": 0.65}, {"member": "cell 1, site 140, O 142 (In4)", "r²SCAN": 0.79, "LAK": 0.82, "HSE06": 0.84}, {"member": "cell 1, site 151, O 86 (In3Zn)", "r²SCAN": 0.35, "LAK": 0.36, "HSE06": 0.35}, {"member": "cell 2, site 136, O 101 (In3)", "note": "Its form lies over another that a wider search found at its site.", "r²SCAN": -0.21, "HSE06": -0.21}, {"member": "cell 2, site 136, from a later search, O 128 (In2Zn2)", "note": "Its form lies over another that a wider search found at its site.", "r²SCAN": 0.38, "LAK": 0.39, "HSE06": 0.37}, {"note": "Its form leaves a lasting rearrangement of the film.", "r²SCAN": 0.42, "LAK": 0.45, "HSE06": 0.45}, {"member": "cell 2, site 84, O 125 (In4)", "note": "Its form relaxes to another structure in HSE06.", "r²SCAN": 0.38, "LAK": 0.42, "HSE06": 0.4}, {"member": "cell 2, site 88, O 82 (In3)", "r²SCAN": 0.58, "HSE06": 0.63}, {"r²SCAN": 0.04, "LAK": 0.04, "HSE06": 0.05}, {"member": "cell 3, site 139, O 82 (In2Zn)", "note": "Its form leaves a lasting rearrangement of the film.", "r²SCAN": -0.76, "LAK": -0.76, "HSE06": -0.79}, {"r²SCAN": 0.22, "LAK": 0.23}, {"member": "cell 3, site 94, O 128 (In3)", "r²SCAN": 0.29, "LAK": 0.34, "HSE06": 0.33}, {"note": "Its form leaves a lasting rearrangement of the film.", "r²SCAN": 0.42, "LAK": 0.45, "HSE06": 0.43}, {"note": "Its form leaves a lasting rearrangement of the film. Its form lies over another that a wider search found at its site.", "r²SCAN": -0.02, "LAK": 0.01, "HSE06": -0.02}, {"note": "Its form leaves a lasting rearrangement of the film.", "r²SCAN": -0.1, "LAK": -0.07}, {"member": "cell 4, site 76, O 141 (In2Zn)", "r²SCAN": 0.35, "LAK": 0.36, "HSE06": 0.36}, {"member": "cell 4, site 96, O 146 (In2Zn)", "note": "Its form leaves a lasting rearrangement of the film. Its form lies over another that a wider search found at its site.", "r²SCAN": -0.06, "LAK": -0.06, "HSE06": -0.08}, {"member": "cell 4, site 96, from a later search, O 171 (In4)", "r²SCAN": 0.92, "LAK": 0.97, "HSE06": 0.96}, {"member": "cell 5, site 113, O 76 (In3Zn)", "note": "Its form lies over another that a wider search found at its site.", "LAK": 0.64, "HSE06": 0.64}, {"member": "cell 5, site 143, O 87 (In4)", "r²SCAN": 0.68, "LAK": 0.69, "HSE06": 0.74}, {"member": "cell 5, site 153, O 129 (In4)", "LAK": 0.76, "HSE06": 0.77}, {"note": "Its form lies over another that a wider search found at its site.", "r²SCAN": 0.63, "LAK": 0.63, "HSE06": 0.64}, {"r²SCAN": 0.2, "HSE06": 0.22}, {"member": "cell 6, site 100, O 122 (In4)"}, {"member": "cell 6, site 101, O 88 (In4)", "r²SCAN": 0.32, "LAK": 0.34, "HSE06": 0.35}, {"member": "cell 6, site 133, O 129 (In4)", "LAK": 0.74, "HSE06": 0.76}, {"r²SCAN": 0.26, "LAK": 0.26}, {"member": "cell 7, site 101, O 115 (In3)", "note": "Its form lies over another that a wider search found at its site.", "r²SCAN": 0.35, "LAK": 0.39, "HSE06": 0.38}, {"member": "cell 7, site 101, from a later search, O 160 (In3Zn)", "LAK": 0.71, "HSE06": 0.7}, {"r²SCAN": 1.04, "LAK": 1.1, "HSE06": 1.14}, {"member": "cell 7, site 167, O 74 (In3Zn)", "r²SCAN": 0.08, "LAK": 0.07, "HSE06": 0.09}, {"member": "cell 7, site 89, O 148 (In3Zn)", "LAK": 0.3}]}, {"quantity": "the Zn 2p shift of the most changed metal within 4 Å at charge +2, with the hole, in eV", "methods_and_checks": ["Plane-wave PAW DFT in VASP 6.6.1, with the potentials In_d, Ga_d_GW, Zn, O and H, at 450 eV, in a periodic amorphous cell of about 72 metal atoms, made self-consistent at the one k-point (¼, ¼, ¼). Each run begins with a rough one in PBEsol, which in a charged cell gives a BRMIX warning, as it starts from neutral atoms. Every run is a single point at a structure that r²SCAN relaxed in our DFT code, in a cell that a learned potential had quenched. A defect's structure is a minimum from a search about one site. It needn't be the lowest there, nor its charge the stable one. The cell has one defect for about 100 O, and a uniform background cancels any charge. Its O are matched to the perfect film's by the least movement, which also names any vacant site, and a distance from the defect is from the nearest of that site and its H. r²SCAN and LAK are meta-GGAs, and HSE06 is a screened hybrid. A shift is a core electron's binding energy, as XPS sees it, less its element's mean in the perfect cell. An initial-state shift has no hole, and is that of the depth of r²SCAN's 1s level, for the metals too. A shift with the hole comes from the cost in total energy of taking an electron from one atom's O 1s, In 3d, Ga 2p or Zn 2p shell and out of the cell, while the valence electrons relax, without spin, and the atoms and the other core electrons are held. That cost less the 1s level's depth is set against its mean over eight O, or two atoms of that metal, drawn at random from the perfect cell, and the difference is added to the initial-state shift. A defect's cell is aligned with the perfect one on the levels of the half of the atoms that lie furthest from the defect. The atoms described are any hydroxyl's O, the nearest metal to any H on metal and, where electrons are trapped, the nearby metal or pair of metals whose spheres gain most s electrons in r²SCAN. Beside an H, those must also match the metals that hold the electrons in our DFT code. If that leaves no O or no metal, the most changed one is added, which is that within 4 Å whose 1s level the defect moves most, up or down. In, Ga and Zn count as bonded to O within 2.65, 2.35 and 2.5 Å, and to H within 2.45, 2.2 and 2.25, and H to O within 1.3. An initial-state shift can have the wrong sign beside a defect: in our first 450 or so defects, r²SCAN's hole added 0.4 to 1.0 eV at a hydroxyl, and took 0.3 to 1.0 eV from a metal with trapped electrons, 0.2 ± 0.1 from a hydride's metal and 0.1 ± 0.2 from an O beside a vacancy. Beside a charged defect that was alone, with no free carriers, the shifts would be roughly 0.2 eV higher for each positive charge and lower for each negative one, which can be 100% of them, and that isn't added. The few drawn atoms leave the zero of the shifts with a hole unsure by about 0.04 eV, or 8% of a shift of 0.5 eV. In five defects' cells, a cutoff of 600 eV or four k-points moved r²SCAN's shifts by at most 0.01 eV, or 2% of their mean size. Between gases, such shifts were within about 5% of those of PySCF with all electrons, though each metal had only two or three gases. No larger cell was tried, and no second code has repeated a film. Against hydroxyls' measured O 1s shifts in eight crystalline hydroxides and oxyhydroxides, r²SCAN's were 14% (0.16 eV) off on average, mostly too small, which passes our bar of 25%. LAK's and HSE06's were 12% off. In amorphous InGaZnO₄, ZnGa₂O₄ and ZnAl₂O₄, seven separations of O 1s from a metal's line, less the same in that metal's own oxide, were 92% (0.23 eV) off in r²SCAN, which misses that bar, though the sources themselves scatter by 0.1 to 0.3 eV. The shifts of metal–metal bonds in GaSe and InSe had the right sign and were 33% too small, but are too few for a test. No shift at a vacancy or a hydride was checked."], "members": [{"member": "cell 1, site 140, Zn 67 (4 O)", "r²SCAN": 0.91, "LAK": 0.97, "HSE06": 0.93}, {"member": "cell 2, site 136, from a later search, Zn 70 (4 O)", "note": "Its form lies over another that a wider search found at its site.", "r²SCAN": 0.55}, {"r²SCAN": 0.87, "LAK": 0.9, "HSE06": 0.93}, {"note": "Its form leaves a lasting rearrangement of the film.", "LAK": 0.71, "HSE06": 0.68}, {"r²SCAN": 0.53, "LAK": 0.51, "HSE06": 0.56}, {"r²SCAN": 0.44, "LAK": 0.42, "HSE06": 0.45}]}]}